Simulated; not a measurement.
{"formula": "TiMnGa4", "space_group": "P4/mmm", "property": "magnetic ground state among collinear orders", "method": {"name": "r²SCAN", "program": "dft", "known_error": "On metals of V to Ni other than oxides and halides in our tests, it told rightly whether a magnet has a net moment or is an antiferromagnet in 82 of 96, made strong magnets' net moments 14% too large on average, and gave moments to 13 of 22 that have no magnetic order. Its competing phases and elements may have used any of our builds. Put on one zero, their energies agreed within 0.13 meV per atom in nine of ten, but about one magnetic run in fifty ended in another state."}, "notes": ["The moments are spins alone, and a site's is that within a sphere whose radius is about 0.4 of its atom's shortest bond.", "Plain r²SCAN's moments in the antiferromagnetic metals that we tested were about right where the measured ones are large, but 1 to 2 μB too high where those are about 2 μB or less. Plain r²SCAN also gives moments, small or large, to many metals that have no magnetic order."], "caution": "Some of these results are doubtful; see the notes after them.", "values": {"magnetic_order": "antiferromagnetic", "kind_of_order_is_decided_in_this_method": true, "net_moment_μB_per_formula_unit": 0.0, "site_moments_μB": {"Mn": [1.84, -1.84]}, "list_of_orders": [{"order": "the ground state's order (spins opposed in all of the Mn–Mn pairs at 4.43 Å, all at 5.38 Å and none at 6.26 Å)", "energy_meV_per_magnetic_atom": -57}, {"order": "spins opposed in none of the Mn–Mn pairs at 4.43 Å, all at 5.38 Å and none at 6.26 Å", "energy_meV_per_magnetic_atom": -52}, {"order": "spins opposed in half of the Mn–Mn pairs at 4.43 Å, all at 5.38 Å and half at 6.26 Å", "energy_meV_per_magnetic_atom": -45}, {"order": "spins opposed in 1/4 of the Mn–Mn pairs at 4.43 Å, all at 5.38 Å and half at 6.26 Å", "energy_meV_per_magnetic_atom": -44}, {"order": "parallel spins on Mn with Ti opposed", "energy_meV_per_magnetic_atom": 0}]}, "structure": {"cell": {"a": 4.398, "c": 5.368}, "sites": [["Ti", "1a", 0, 0, 0], ["Mn", "1b", 0, 0, 0.5], ["Ga", "4i", 0, 0.5, 0.2615]], "relaxed_in": "r²SCAN", "starting_structure": "a calculated one from the Alexandria database"}, "ground_state": {"method": "r²SCAN", "program": "dft", "energy_above_hull_meV_per_atom": 125}, "notes_on_the_results": {"notes": ["By their coarse meshes of k-points, the list's energies can be several meV off.", "Spins are opposed in all of the Mn–Mn pairs at 4.40 Å and in all at 5.37 Å. The spins form alternating (111) layers, 2.7 Å apart.", "This is the lowest state found from 15 collinear starts. The list's distances and energies, per Mn, are from rougher runs with fewer k-points, on the structure relaxed from parallel spins. With the two compared states relaxed and with the full k-points, this state lies 67 meV per Mn below the state whose large Mn spins are parallel. The list leaves out further states, from −33 up."]}}